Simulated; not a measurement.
{"series": "Core levels after a step on α-cristobalite SiO₂(101) with 4.9 single silanols per nm²: first SbL₃ binds at O–H and loses L as HL; and in this step H₂S replaces the grafted group's L with SH, releasing HL", "what_changes": "the ligand L", "about": "These values are gathered from the members' own records, and the series may have further members that aren't given here. A pair of members is compared in the methods that have both. The methods disagree on it if two put it in opposite orders, each by more than any stated margin, and it's otherwise too close to tell if one is within that margin. Signs are counted likewise. A percentage is null where the mean size is within the margin. Agreement between methods doesn't show that they're right.", "quantities": [{"quantity": "Sb 3d5/2 binding energy from the clean face's vacuum level, in eV", "methods_and_checks": ["Plane-wave PAW DFT in VASP 6.6.1, as the difference of total energies with and without a core hole, corrected on a surface for the hole's periodic images. Each functional takes the same structure, which r²SCAN+rVV10 in our DFT code relaxed, mostly from a learned potential's proposal. Each element's binding energies are tied to one measured line, so the functionals' agreement on their size shows little, and it's their changes between members that test them. The runs have a frozen core, and on our test molecules r²SCAN's 2p shifts of Al, Si, P and S were on average 6 to 7% larger than all-electron PySCF's, by up to 0.6 eV, and some metals' were off by as large a share or more. A small shift whose initial- and final-state parts nearly cancel can be off by a larger one. A member with unlike atoms of an element gives the sort that its note names. Unless the quantity names an element, that atom can be of another element from one member to the next, as the one that binds comes first. Outside metals each face has its own zero, its vacuum level, so a change of binding energy between faces includes that of their potentials, and spectra wouldn't show it as it stands. Members can differ in their site and coverage, and their own records have the known errors."], "members": [{"member": "Cl", "note": "3d5/2 of Sb in ClHSSb, bonded to Cl and S, and to O of the surface; its own record has a doubt; its sort is unchecked against measurements. Its energy was slow to settle, probably as electrons drifted into a level that the hole pulls down, so every functional's value may include some or all of that transfer.", "r²SCAN": 536.41, "HSE06": 536.54, "PBEsol": 536.33}, {"member": "NMe₂", "note": "3d5/2 of Sb in C2H7NSSb, bonded to N and S, and to O of the surface; its own record has a doubt; its sort is unchecked against measurements. Its energy was slow to settle, probably as electrons drifted into a level that the hole pulls down, so every functional's value may include some or all of that transfer.", "HSE06": 536.03, "PBEsol": 535.85}, {"member": "OEt", "note": "3d5/2 of Sb in C2H6OSSb, bonded to O and S, and to O of the surface; its own record has a doubt; its sort is unchecked against measurements. Its energy was slow to settle, probably as electrons drifted into a level that the hole pulls down, so every functional's value may include some or all of that transfer.", "HSE06": 536.34, "PBEsol": 536.13}]}, {"quantity": "S 2p3/2 binding energy from the clean face's vacuum level, in eV", "methods_and_checks": ["Plane-wave PAW DFT in VASP 6.6.1, as the difference of total energies with and without a core hole, corrected on a surface for the hole's periodic images. Each functional takes the same structure, which r²SCAN+rVV10 in our DFT code relaxed, mostly from a learned potential's proposal. Each element's binding energies are tied to one measured line, so the functionals' agreement on their size shows little, and it's their changes between members that test them. The runs have a frozen core, and on our test molecules r²SCAN's 2p shifts of Al, Si, P and S were on average 6 to 7% larger than all-electron PySCF's, by up to 0.6 eV, and some metals' were off by as large a share or more. A small shift whose initial- and final-state parts nearly cancel can be off by a larger one. A member with unlike atoms of an element gives the sort that its note names. Unless the quantity names an element, that atom can be of another element from one member to the next, as the one that binds comes first. Outside metals each face has its own zero, its vacuum level, so a change of binding energy between faces includes that of their potentials, and spectra wouldn't show it as it stands. Members can differ in their site and coverage, and their own records have the known errors."], "members": [{"member": "Cl", "note": "2p3/2 of S in ClHSSb, bonded to H and Sb; its own record has a doubt; its sort is unchecked against measurements. Its energy was slow to settle, probably as electrons drifted into a level that the hole pulls down, so every functional's value may include some or all of that transfer.", "r²SCAN": 168.58, "HSE06": 168.6, "PBEsol": 168.64}, {"member": "NMe₂", "note": "2p3/2 of S in C2H7NSSb, bonded to H and Sb; its own record has a doubt; its sort is unchecked against measurements. Its energy was slow to settle, probably as electrons drifted into a level that the hole pulls down, so every functional's value may include some or all of that transfer.", "r²SCAN": 168.49, "HSE06": 168.51, "PBEsol": 168.56}, {"member": "OEt", "note": "2p3/2 of S in C2H6OSSb, bonded to H and Sb; its own record has a doubt; its sort is unchecked against measurements. Its energy was slow to settle, probably as electrons drifted into a level that the hole pulls down, so every functional's value may include some or all of that transfer.", "r²SCAN": 168.29, "HSE06": 168.31, "PBEsol": 168.34}], "agreement": {"margin": 0.1, "all methods": {"on_each_member's_sign": {"agree": 3, "disagree": 0}, "on_each_pair's_order": {"agree": 2, "disagree": 0, "too_close_to_tell": 1}}, "HSE06 against r²SCAN": {"on_each_member's_sign": {"agree": 3, "disagree": 0}, "on_each_pair's_order": {"agree": 2, "disagree": 0, "too_close_to_tell": 1}, "mean_difference": 0.02, "mean_absolute_difference_as_percent_of_the_mean_size": 0.0, "mean_absolute_difference_in_changes_between_members_as_percent_of_their_mean_size": 0.0}, "PBEsol against r²SCAN": {"on_each_member's_sign": {"agree": 3, "disagree": 0}, "on_each_pair's_order": {"agree": 2, "disagree": 0, "too_close_to_tell": 1}, "mean_difference": 0.06, "mean_absolute_difference_as_percent_of_the_mean_size": 0.0, "mean_absolute_difference_in_changes_between_members_as_percent_of_their_mean_size": 6.9}}}, {"quantity": "shift from the substrate's own line, of a surface atom that the species has changed, in eV", "methods_and_checks": ["Plane-wave PAW DFT in VASP 6.6.1, as the difference of total energies with and without a core hole, corrected on a surface for the hole's periodic images. Each functional takes the same structure, which r²SCAN+rVV10 in our DFT code relaxed, mostly from a learned potential's proposal. Each element's binding energies are tied to one measured line, so the functionals' agreement on their size shows little, and it's their changes between members that test them. The runs have a frozen core, and on our test molecules r²SCAN's 2p shifts of Al, Si, P and S were on average 6 to 7% larger than all-electron PySCF's, by up to 0.6 eV, and some metals' were off by as large a share or more. A small shift whose initial- and final-state parts nearly cancel can be off by a larger one. A member with unlike atoms of an element gives the sort that its note names. Unless the quantity names an element, that atom can be of another element from one member to the next, as the one that binds comes first. Outside metals each face has its own zero, its vacuum level, so a change of binding energy between faces includes that of their potentials, and spectra wouldn't show it as it stands. Members can differ in their site and coverage, and their own records have the known errors."], "members": [{"member": "Cl", "note": "1s of surface O bonded to Si, and to Sb of the species; its own record has a doubt; its sort is unchecked against measurements. Its energy was slow to settle, probably as electrons drifted into a level that the hole pulls down, so every functional's value may include some or all of that transfer.", "HSE06": -0.97, "PBEsol": -0.88}, {"member": "NMe₂", "note": "1s of surface O bonded to Si, and to Sb of the species; its own record has a doubt; its sort is unchecked against measurements. Its energy was slow to settle, probably as electrons drifted into a level that the hole pulls down, so every functional's value may include some or all of that transfer.", "HSE06": -1.15, "PBEsol": -1.06}, {"member": "OEt", "note": "1s of surface O bonded to Si, and to Sb of the species; its own record has a doubt; its sort is unchecked against measurements. Its energy was slow to settle, probably as electrons drifted into a level that the hole pulls down, so every functional's value may include some or all of that transfer.", "HSE06": -0.91, "PBEsol": -0.82}]}, {"quantity": "C 1s binding energy from the clean face's vacuum level, in eV", "methods_and_checks": ["Plane-wave PAW DFT in VASP 6.6.1, as the difference of total energies with and without a core hole, corrected on a surface for the hole's periodic images. Each functional takes the same structure, which r²SCAN+rVV10 in our DFT code relaxed, mostly from a learned potential's proposal. Each element's binding energies are tied to one measured line, so the functionals' agreement on their size shows little, and it's their changes between members that test them. The runs have a frozen core, and on our test molecules r²SCAN's 2p shifts of Al, Si, P and S were on average 6 to 7% larger than all-electron PySCF's, by up to 0.6 eV, and some metals' were off by as large a share or more. A small shift whose initial- and final-state parts nearly cancel can be off by a larger one. A member with unlike atoms of an element gives the sort that its note names. Unless the quantity names an element, that atom can be of another element from one member to the next, as the one that binds comes first. Outside metals each face has its own zero, its vacuum level, so a change of binding energy between faces includes that of their potentials, and spectra wouldn't show it as it stands. Members can differ in their site and coverage, and their own records have the known errors."], "members": [{"member": "NMe₂", "note": "1s of C in C2H7NSSb, bonded to 3 H and N; its own record has a doubt; its sort is unchecked against measurements. Its energy was slow to settle, probably as electrons drifted into a level that the hole pulls down, so every functional's value may include some or all of that transfer.", "HSE06": 291.45, "PBEsol": 291.46}, {"member": "OEt", "note": "1s of C in C2H6OSSb, bonded to 2 H, O and C; its own record has a doubt; its sort is unchecked against measurements. Its energy was slow to settle, probably as electrons drifted into a level that the hole pulls down, so every functional's value may include some or all of that transfer.", "HSE06": 292.03, "PBEsol": 292.05}]}]}